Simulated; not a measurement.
{"formula": "Cs5CdNi4F15", "space_group": "P6_3/mmc", "property": "Raman spectrum", "method": {"name": "harmonic modes at Γ, from force constants by displacements in r²SCAN+U, and Raman tensors by perturbation theory in PBEsol, with Placzek's formula for a powder's areas at 532 nm and 300 K, off resonance", "program": "The DFT code, with our own scripts for the modes, their symmetries and their areas", "known_error": "In our tests on 11 magnets with a gap, ten of them with a U, half of 62 measured Raman lines were met within 1.2%, and nine in ten within 3.8%."}, "notes": ["Strongest means of largest area. Widths aren't calculated, and a narrow line may stand taller.", "At third order the DFT code takes a magnet only in a GGA without a U, whose gap is usually far too narrow, and the response may then be several times too large. So the lines' areas, the permittivity and any longitudinal frequency are unsettled, and nothing that rests on them counts as a value.", "Only a few kinds of bond are examined in naming a mode's motion, so it may also stretch others.", "Scattering by magnons is left out.", "The remaining notes are on the crystal's structure and ground state.", "In our tests on five chlorides and bromides, the gap in r²SCAN with a U was up to 1.5 eV too narrow. We have tested no fluoride, whose gap may be several eV too narrow.", "r²SCAN+U can choose the wrong magnetic order, or give one to a crystal that really has none."], "caution": "Some of these results are doubtful; see the notes after them.", "structure": {"cell": {"a": 6.214, "c": 25.199}, "sites": [["Cs", "2c", "1/3", "2/3", 0.25], ["Cs", "4e", 0, 0, 0.1543], ["Cs", "4f", "1/3", "2/3", 0.0569], ["Cd", "2a", 0, 0, 0], ["Ni", "4f", "1/3", "2/3", 0.5912], ["Ni", "4f", "1/3", "2/3", 0.6974], ["F", "6h", 0.809, 0.618, 0.25], ["F", "12k", 0.1743, 0.3486, 0.5494], ["F", "12k", 0.4749, 0.9498, 0.6461]], "relaxed_in": "r²SCAN+U (U = 2.4 eV on Ni)", "starting_structure": "a calculated one from the Materials Cloud three-dimensional crystals database, as copied in the data set Massive Atomic Diversity"}, "values": {"lines_allowed_by_symmetry": 33, "strongest_line_cm-1": null, "strongest_line_percent_of_area": null, "strongest_line_efficiency_1e-9_per_cm_per_sr": null, "total_efficiency_1e-9_per_cm_per_sr": null, "lines": [{"frequency_cm-1": 30, "symmetry": "E2g", "area_percent_of_strongest": null, "kinetic_energy_and_motion": "Cs 65%, F 18%, Ni 17%"}, {"frequency_cm-1": 52, "symmetry": "E1g", "area_percent_of_strongest": null, "kinetic_energy_and_motion": "Cs 77%"}, {"frequency_cm-1": 65, "symmetry": "E2g", "area_percent_of_strongest": null, "kinetic_energy_and_motion": "Cs 87%"}, {"frequency_cm-1": 67, "symmetry": "A1g", "area_percent_of_strongest": null, "kinetic_energy_and_motion": "Cs 99%"}, {"frequency_cm-1": 73, "symmetry": "A1g", "area_percent_of_strongest": null, "kinetic_energy_and_motion": "Cs 100%"}, {"frequency_cm-1": 75, "symmetry": "E1g", "area_percent_of_strongest": null, "kinetic_energy_and_motion": "Cs 93%"}, {"frequency_cm-1": 77, "symmetry": "E2g", "area_percent_of_strongest": null, "kinetic_energy_and_motion": "Cs 96%"}, {"frequency_cm-1": 100, "symmetry": "E2g", "area_percent_of_strongest": null, "kinetic_energy_and_motion": "F 43%, Cs 29%, Ni 28%; bends Ni₄F₁₅ groups"}, {"frequency_cm-1": 108, "symmetry": "E1g", "area_percent_of_strongest": null, "kinetic_energy_and_motion": "F 63%, Cs 20%, Ni 17%; turns Ni₄F₁₅ groups"}, {"frequency_cm-1": 110, "symmetry": "E2g", "area_percent_of_strongest": null, "kinetic_energy_and_motion": "F 60%, Cs 21%, Ni 18%"}, {"frequency_cm-1": 117, "symmetry": "E1g", "area_percent_of_strongest": null, "kinetic_energy_and_motion": "F 60%, Ni 32%; bends Ni₄F₁₅ groups"}, {"frequency_cm-1": 149, "symmetry": "A1g", "area_percent_of_strongest": null, "kinetic_energy_and_motion": "Ni 55%, F 44%; bends Ni₄F₁₅ groups"}, {"frequency_cm-1": 157, "symmetry": "E2g", "area_percent_of_strongest": null, "kinetic_energy_and_motion": "F 75%, Ni 24%; bends Ni₄F₁₅ groups"}, {"frequency_cm-1": 179, "symmetry": "E1g", "area_percent_of_strongest": null, "kinetic_energy_and_motion": "F 53%, Ni 47%; bends Ni₄F₁₅ groups"}, {"frequency_cm-1": 204, "symmetry": "E2g", "area_percent_of_strongest": null, "kinetic_energy_and_motion": "F 97%; bends Ni₄F₁₅ groups"}, {"frequency_cm-1": 207, "symmetry": "E1g", "area_percent_of_strongest": null, "kinetic_energy_and_motion": "F 81%, Ni 18%; bends Ni₄F₁₅ groups"}, {"frequency_cm-1": 210, "symmetry": "A1g", "area_percent_of_strongest": null, "kinetic_energy_and_motion": "F 87%; bends Ni₄F₁₅ groups"}, {"frequency_cm-1": 232, "symmetry": "E2g", "area_percent_of_strongest": null, "kinetic_energy_and_motion": "F 66%, Ni 33%; bends Ni₄F₁₅ groups"}, {"frequency_cm-1": 245, "symmetry": "E1g", "area_percent_of_strongest": null, "kinetic_energy_and_motion": "F 87%; stretches Ni–F antisymmetrically"}, {"frequency_cm-1": 254, "symmetry": "E2g", "area_percent_of_strongest": null, "kinetic_energy_and_motion": "F 94%; bends Ni₄F₁₅ groups"}, {"frequency_cm-1": 255, "symmetry": "E1g", "area_percent_of_strongest": null, "kinetic_energy_and_motion": "F 86%; bends Ni₄F₁₅ groups"}, {"frequency_cm-1": 263, "symmetry": "E2g", "area_percent_of_strongest": null, "kinetic_energy_and_motion": "F 88%; bends Ni₄F₁₅ groups"}, {"frequency_cm-1": 281, "symmetry": "A1g", "area_percent_of_strongest": null, "kinetic_energy_and_motion": "Ni 63%, F 37%; bends Ni₄F₁₅ groups"}, {"frequency_cm-1": 283, "symmetry": "E1g", "area_percent_of_strongest": null, "kinetic_energy_and_motion": "F 94%; stretches Ni–F antisymmetrically"}, {"frequency_cm-1": 330, "symmetry": "E2g", "area_percent_of_strongest": null, "kinetic_energy_and_motion": "F 100%; stretches Ni–F"}, {"frequency_cm-1": 345, "symmetry": "E1g", "area_percent_of_strongest": null, "kinetic_energy_and_motion": "F 84%, Ni 16%; stretches Ni–F antisymmetrically"}, {"frequency_cm-1": 349, "symmetry": "E2g", "area_percent_of_strongest": null, "kinetic_energy_and_motion": "F 80%, Ni 20%; stretches Ni–F antisymmetrically"}, {"frequency_cm-1": 378, "symmetry": "E1g", "area_percent_of_strongest": null, "kinetic_energy_and_motion": "F 74%, Ni 26%; stretches Ni–F"}, {"frequency_cm-1": 389, "symmetry": "A1g", "area_percent_of_strongest": null, "kinetic_energy_and_motion": "F 77%, Ni 22%; stretches Ni–F"}, {"frequency_cm-1": 398, "symmetry": "E2g", "area_percent_of_strongest": null, "kinetic_energy_and_motion": "F 66%, Ni 34%; stretches Ni–F"}, {"frequency_cm-1": 432, "symmetry": "A1g", "area_percent_of_strongest": null, "kinetic_energy_and_motion": "F 92%; stretches Ni–F"}, {"frequency_cm-1": 463, "symmetry": "A1g", "area_percent_of_strongest": null, "kinetic_energy_and_motion": "F 67%, Ni 33%; stretches Ni–F"}, {"frequency_cm-1": 486, "symmetry": "A1g", "area_percent_of_strongest": null, "kinetic_energy_and_motion": "F 94%; stretches Ni–F symmetrically"}], "optical_modes_by_where_symmetry_allows_them": {"Raman": "9A1g + 11E1g + 13E2g", "infrared": "10A2u + 13E1u", "neither Raman nor infrared": "2A1u + 3A2g + 10B1g + 3B1u + 2B2g + 10B2u + 12E2u"}, "mean_electronic_permittivity_in_PBEsol": null}, "ground_state": {"method": "r²SCAN+U", "program": "dft", "energy_above_hull_meV_per_atom": 1, "magnetic_order": "antiferromagnetic"}, "notes_on_the_results": {"notes": ["Its lines under 50 cm⁻¹ aren't counted among the strongest, in the shares or in the efficiencies. They lie close to the laser's own line, and their areas go nearly as the inverse square of an unsure frequency. As calculated, and in percent of the strongest line above 50 cm⁻¹, the area is under 1 at 30 cm⁻¹.", "By the unsettled areas, the line of largest area above 50 cm⁻¹, at 245 cm⁻¹ and of symmetry E1g, has an efficiency of 21.4 × 10⁻⁹ per cm and steradian, and 19% of the area of all the lines above 50 cm⁻¹. Together, they have 113 × 10⁻⁹ per cm and steradian.", "The line at 389 cm⁻¹ is 98% as strong as the strongest, so a small error could make them change places.", "For the three strongest lines above 50 cm⁻¹ by the unsettled areas, the sites with at least 15% of the kinetic energy are: F3 (59%) and F1 (18%) in the E1g line at 245 cm⁻¹; F3 (76%) and Ni1 (21%) in the A1g line at 389 cm⁻¹; F1 (82%) in the A1g line at 432 cm⁻¹. An element's sites are numbered in the structure's order.", "With a least direct gap of only 1.21 eV in PBEsol, the Raman strengths are rough, and in our test a gap of 1.2 eV gave ZnO the wrong strongest line. They grow fast as a gap narrows, so any error in the gap shows in them, and a laser of 2.33 eV that is near the real gap, or above it, gives other strengths, by resonance.", "A separate calculation of its harmonic spectrum, by frozen waves, found no imaginary mode at its own wavevectors."]}, "run_times": {"this_property": ["r²SCAN+U finite-difference Γ-point phonons with their ground state (50 atoms, 16 k-points, spin-polarised): 19 min on 16 vCPUs (Intel Xeon).", "PBEsol single point, 2 runs (50 atoms, 16 k-points, spin-polarised): 23 to 24 s each on 4 vCPUs.", "PBEsol single point (50 atoms, 72 k-points, spin-polarised): 24 s on 16 vCPUs (AMD EPYC).", "PBEsol DFPT Raman tensors and χ⁽²⁾ with their ground state, 2 runs (50 atoms, spin-polarised): 42 min (16 k-points, 16-point k-mesh for the field's response in a reduced basis) and 88 min (50 k-points, 72-point k-mesh for the field's response in a reduced basis) on 32 vCPUs.", "PBEsol single point with band energies, 2 runs (50 atoms, 72 k-points, spin-polarised): 50 s (bands at 27 k-points) and 58 s (bands at 36 k-points) on 16 vCPUs (AMD EPYC).", "Together these used 75 vCPU-hours."]}}